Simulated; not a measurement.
{"formula": "U2Co3Si", "space_group": "P6_3/mmc", "property": "electric field gradients and quadrupole couplings", "method": {"name": "r²SCAN", "program": "dft", "known_error": "In our tests on 74 crystals, none a known magnet or with a U, 83 quadrupole couplings lay typically 10% from the measured ones, but small ones can be far off, and in four salts with nearly degenerate d orbitals Fe's Mössbauer splittings were mostly 1.6 to 3 times too large."}, "notes": ["The gradients are for atoms at rest. Vzz is the tensor's principal value of largest size. A coupling is the size of eQVzz/h, for the isotope's tabulated quadrupole moment Q (Stone, IAEA, INDC(NDS)-0833, 2021).", "Spin–orbit coupling is left out, which can move the gradients at and beside U. In our tests it moved some heavy elements' by next to nothing, and Bi's in Bi₂Se₃ by over half.", "The gradients are those of the magnetic state, whose order, uneven filling of the orbitals or slight distortion can give a site a gradient or an asymmetry that the structure's symmetry forbids. Where it makes a site's atoms differ, the largest is given. An NQR line leaves out the hyperfine field of that order, which would split it.", "The remaining notes are on the crystal's structure and ground state.", "A partly filled 5f shell has several states in r²SCAN, and a calculation can end in one that is up to 0.1 eV per atom above the lowest, with another gap and another ranking of the magnetic orders. In our tests, r²SCAN's volumes for metals with moments on uranium ran from 4% too small to 7% too large.", "DFT can miss strong correlation in the 5f bands of uranium, so the real states at the Fermi level may be quite different.", "r²SCAN can give a metal moments that are too large, or that the real one lacks, and can choose the wrong order."], "caution": "Some of these results are doubtful; see the notes after them.", "values": {"sites": {"U": {"Vzz_1e21_V_per_m2": null}, "Co": {"Vzz_1e21_V_per_m2": -2.84, "asymmetry": 0.42, "Vzz_axis": "along c", "isotope": "59Co", "quadrupole_coupling_size_MHz": 28.8, "highest_NQR_line_MHz": 6.07}, "Si": {"Vzz_1e21_V_per_m2": -0.81, "asymmetry": 0.0}}}, "structure": {"cell": {"a": 5.134, "c": 7.396}, "sites": [["U", "4f", "1/3", "2/3", 0.0737], ["Co", "6h", 0.8323, 0.6646, 0.25], ["Si", "2a", 0, 0, 0]], "relaxed_in": "r²SCAN", "starting_structure": "a calculated one from the Materials Project"}, "ground_state": {"method": "r²SCAN", "program": "dft", "energy_above_hull_meV_per_atom": 0, "magnetic_order": "antiferromagnetic"}, "notes_on_the_results": {"notes": ["In 10²¹ V/m², Vzz comes out as +23.0 (asymmetry 0.00) at U. That isn't given as a value, since the f shell may be partly filled, and this calculation can't be relied on for which of its orbitals are filled.", "By Löwdin's projections, Co's d orbitals hold 7.84 electrons, and dxy + dx²−y² − (dxz + dyz)/2 − dz² is −0.10, with z along the axis of Vzz. These counts move charge from anions to cations, so they compare only between sites with like neighbours, and to about 0.03 electron. A positive imbalance makes Vzz more positive, but uneven p orbitals, which aren't counted, often outweigh it.", "At Si, a coarser mesh of k-points may change the gradient by up to a quarter, or by 0.04 × 10²¹ V/m² where it is small.", "The remaining notes are on the crystal's structure and ground state.", "The ground state's moments on uranium are the spins alone, without the orbital moments that spin–orbit coupling brings. The real moments on uranium, and their order, may be quite different, and in many such metals they vanish.", "Against the structure on which the magnetic orders were first compared, the lowest one's relaxation strains the crystal by up to 1.0% and shifts atoms by up to 0.07 Å."]}, "run_times": {"this_property": ["r²SCAN single point with electric field gradients, 2 runs (12 atoms, spin-polarised): 1.8 min (700 k-points) and 2.5 min (1,323 k-points) on 16 vCPUs (AMD EPYC).", "r²SCAN single point (12 atoms, 700 k-points, spin-polarised): 89 s on 16 vCPUs (AMD EPYC).", "Together these used 92 vCPU-minutes."]}}